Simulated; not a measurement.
{"formula": "Li2BeBr4", "space_group": "I-42m", "property": "Bader charges", "method": {"name": "r²SCAN+rVV10, with Bader's analysis of the density", "program": "our DFT code", "known_error": "In our tests on over 100 crystals, our DFT code's and VASP's mean charges of an element differed by 0.01 e in the median, and by about 0.3 e at most, in perchlorates, where our DFT code's match a calculation with all the electrons."}, "notes": ["A Bader charge is not an oxidation state: in a salt it's usually smaller, and in an alloy it also counts how the atoms share the space.", "Our own script averages the atoms' charges, and gives any maximum of the density on a bond between two like atoms of a non-metal or metalloid to those atoms.", "The remaining notes are on the crystal's structure and ground state.", "The gap of a halide in r²SCAN+rVV10 is typically 25 to 35% too narrow, by our tests."], "caution": "The crystal's structure or ground state is in some doubt; see the notes after the results.", "structure": {"cell": {"a": 6.202, "c": 9.351}, "sites": [["Li", "4c", 0, 0.5, 0], ["Be", "2a", 0, 0, 0], ["Br", "8i", 0.2093, 0.2093, 0.1297]], "relaxed_in": "r²SCAN+rVV10", "starting_structure": "a calculated one from the Alexandria database"}, "values": {"mean_charges_e": {"Li": 0.9, "Be": 1.69, "Br": -0.87}, "mean_basin_volumes_Å3": {"Li": 3.9, "Be": 2.1, "Br": 41.8}}, "ground_state": {"method": "r²SCAN+rVV10", "program": "our DFT code", "energy_above_hull_meV_per_atom": 33, "magnetic_order": "none"}, "notes_on_the_results": {"notes": ["The remaining notes are on the crystal's structure and ground state.", "The crystal's relaxation moved far from the starting structure.", "The crystal lies 33 meV per atom above another structure of this formula, one built by analogy in space group Pnma."]}, "run_times": {"this_property": ["Our DFT code, r²SCAN+rVV10 single point with Bader charges (7 atoms, 200 k-points): 14 s on 4 vCPUs (Intel Xeon)."]}}